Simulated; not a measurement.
{"formula": "Er2(SeO3)3", "space_group": "P-1", "property": "lattice thermal conductivity", "of": {"temperature_K": 300}, "method": {"name": "the phonons' Boltzmann equation with three-phonon, four-phonon and isotope scattering, and wave-like tunnelling between branches, on forces from r²SCAN", "program": "Our DFT code, phono3py 4.13 and FourPhonon 1.3, with our own scripts for the force constants", "known_error": "In our test of r²SCAN near 300 K on 44 crystals that are bonded in three dimensions, it lay typically 13% above single crystals' measured values and 50% above polycrystals', and one in ten was off by a factor of 2."}, "notes": ["The conductivity is a mean over directions, for the perfect lattice as it is at 0 K, whether or not that survives to this temperature.", "The force constants were fitted to the forces in 142 randomly displaced supercells, with Born charges found by perturbation theory in our DFT code with r²SCAN.", "The strongest bonds set the cubic forces' share, which says little of a loosely held atom.", "The carriers' medians are weighted by the heat that each mode carries, and that of the free path needn't be the product of the other two. These medians follow whichever modes still carry the heat, so more scattering can raise them.", "Branches are counted from the lowest at each wavevector.", "The phonons' mesh has 175 wavevectors, and a listed mode's share of the heat is that of all its equivalent wavevectors together. The modes nearest Γ also stand for the longer waves that the mesh misses, so their shares, and those of the lowest frequencies, depend on the mesh. The four-phonon rates are sampled at random, so the lifetime and share of a mode that is scattered mostly that way can be far off.", "Tunnelling between branches is in the conductivity, and is left out of the shares of the heat and of the medians.", "The 4f levels of Er, which scatter phonons and hold heat in a real crystal, are left out.", "An element's sites are numbered in the order in which the structure lists them.", "Wavevectors q are in the reciprocal axes of the conventional cell.", "Our tests of these vibrations against measurement had no crystal with a partly filled 4f shell in the core.", "The remaining notes are on the crystal's structure and ground state.", "Er is calculated as trivalent, with its 4f electrons held in the core, so their moment and levels are left out. Its PAW file is pslibrary's, regenerated with an added f projector that was set by agreement with VASP.", "The gap in r²SCAN is usually too narrow, but the 4f levels that are left out, above all Pr's and Tb's, can really lie inside a wide gap, and make the real one narrower still."], "structure": {"cell": {"a": 6.954, "b": 8.012, "c": 8.899, "alpha": 71.43, "beta": 70.02, "gamma": 66.15}, "sites": [["Er", "2i", 0.1652, 0.2739, 0.4099], ["Er", "2i", 0.2419, 0.7376, 0.7953], ["Se", "2i", 0.0733, 0.2235, 0.8027], ["Se", "2i", 0.3531, 0.2514, 0.0343], ["Se", "2i", 0.3869, 0.7624, 0.4105], ["O", "2i", 0.0176, 0.5941, 0.3498], ["O", "2i", 0.0919, 0.2886, 0.1513], ["O", "2i", 0.1387, 0.0572, 0.694], ["O", "2i", 0.15, 0.7938, 0.0501], ["O", "2i", 0.1559, 0.7497, 0.5604], ["O", "2i", 0.3294, 0.4378, 0.8809], ["O", "2i", 0.3427, 0.9904, 0.3461], ["O", "2i", 0.4327, 0.3085, 0.1679], ["O", "2i", 0.4651, 0.2936, 0.4486]], "relaxed_in": "r²SCAN", "starting_structure": "a measured one from the Crystallography Open Database"}, "values": {"conductivity_W_per_m_K": 2.0, "conductivity_by_axis_W_per_m_K": {"a": 2.4, "b": 1.8, "c": 1.8}, "principal_conductivities_W_per_m_K": [1.4, 2.0, 2.7], "isotopically_pure_conductivity_W_per_m_K": 2.1, "conductivity_in_100_nm_grains_W_per_m_K": 1.6, "conductivity_by_axis_within_one_100_nm_grain_W_per_m_K": {"a": 1.9, "b": 1.4, "c": 1.4}, "frequency_below_which_heat_is_carried_in_100_nm_grains_cm-1": {"50%": 42, "90%": 140}, "percent_of_heat_by_the_lowest_three_branches_in_100_nm_grains": 70, "lattice_thermal_diffusivity_mm2_per_s": 0.96, "isochoric_heat_capacity_MJ_per_m3_K": 2.14, "heat_carriers": {"median_free_path_nm": 28, "median_speed_km_per_s": 2.3, "median_lifetime_ps": 9.0, "percent_of_heat_capacity_that_carries_half_the_heat": 0.62}, "frequency_below_which_heat_is_carried_cm-1": {"50%": 37, "90%": 109}, "percent_of_heat_by_frequency_cm-1": {"0 to 20": 18, "20 to 40": 39, "40 to 60": 23, "60 to 80": 6, "80 to 100": 3, "100 to 120": 2, "120 to 140": 1, "140 to 160": 1, "160 to 180": 1, "180 to 200": 1, "over 200": 5}, "percent_of_heat_by_branch": {"1": 29, "2": 31, "3": 18, "4": 4, "5": 4, "6": 1, "7 to 84": 14}, "modes_that_carry_the_most_heat": [{"branch": 1, "at": "q = (1/7, 0, 0)", "equivalent_wavevectors": 2, "frequency_cm-1": 15, "speed_km_per_s": 2.3, "lifetime_ps": 58, "percent_of_heat": 3.4}, {"branch": 2, "at": "q = (1/7, 0, 0)", "equivalent_wavevectors": 2, "frequency_cm-1": 19, "speed_km_per_s": 3.0, "lifetime_ps": 34, "percent_of_heat": 3.4}, {"branch": 1, "at": "q = (1/7, 1/5, 1/5)", "equivalent_wavevectors": 2, "frequency_cm-1": 22, "speed_km_per_s": 2.7, "lifetime_ps": 28, "percent_of_heat": 2.6}, {"branch": 2, "at": "q = (1/7, 1/5, 1/5)", "equivalent_wavevectors": 2, "frequency_cm-1": 25, "speed_km_per_s": 3.2, "lifetime_ps": 19, "percent_of_heat": 2.3}, {"branch": 3, "at": "q = (1/7, 1/5, 1/5)", "equivalent_wavevectors": 2, "frequency_cm-1": 37, "speed_km_per_s": 4.5, "lifetime_ps": 9.0, "percent_of_heat": 2.2}, {"branch": 1, "at": "q = (0, 0, 1/5)", "equivalent_wavevectors": 2, "frequency_cm-1": 16, "speed_km_per_s": 2.2, "lifetime_ps": 40, "percent_of_heat": 2.2}, {"branch": 3, "at": "q = (0, 1/5, 0)", "equivalent_wavevectors": 2, "frequency_cm-1": 37, "speed_km_per_s": 3.7, "lifetime_ps": 12, "percent_of_heat": 2.0}, {"branch": 2, "at": "q = (0, 1/5, 0)", "equivalent_wavevectors": 2, "frequency_cm-1": 16, "speed_km_per_s": 1.8, "lifetime_ps": 50, "percent_of_heat": 2.0}], "heat_capacity_weighted_anharmonic_linewidth_percent_of_frequency": 3.4, "cubic_forces_at_classical_thermal_displacements_percent_of_harmonic": 16, "four_phonon_percent_of_heat_carrying_phonons_scattering": 19, "tunnelling_percent_of_conductivity": 16}, "ground_state": {"method": "r²SCAN", "program": "our DFT code", "energy_above_hull_meV_per_atom": 0, "magnetic_order_without_4f_moments": "none"}, "notes_on_the_results": {"notes": ["The direction of the lowest principal value lies 34° from b.", "The conductivity would be 24% higher without four-phonon scattering, and unchanged in the relaxation-time approximation.", "Our own correction for the longest sound waves, which phono3py's mesh samples poorly, gives 16% of the conductivity.", "The grains' walls are taken to scatter every phonon. The conductivity in grains includes 0.32 W/(m K) of tunnelling, which was calculated again with the walls' scattering added to the modes' widths. The values by axis within one grain include tunnelling.", "Tunnelling isn't calculated again for the mean values without four-phonon scattering and with one isotope of each element, but is held at 0.32 W/(m K).", "By the fitted force constants, the lowest optical mode at Γ is 52 cm⁻¹, moving the atoms mostly along a, with 53% of its kinetic energy on Er (27% on Er1 and 26% on Er2), 29% on Se (12% on Se3) and 18% on O; and the lowest mode of the waves that double the cell, at q = (0, 1/2, 1/2), is 30 cm⁻¹, moving the atoms mostly along a, with 52% of its kinetic energy on Er (29% on Er2 and 23% on Er1), 31% on Se (15% on Se3 and 14% on Se2) and 17% on O. Under 40 cm⁻¹ the fit can be off by tens of cm⁻¹, and can hide a weak instability. A mode can be low because its atoms are heavy, so these shares needn't show which atom is held most loosely.", "A separate calculation of its harmonic spectrum, by frozen waves, found no imaginary mode at its own wavevectors."]}, "run_times": {"this_property": ["Drawing of randomly displaced supercells: 5 s on 4 vCPUs (AMD EPYC).", "Our DFT code, r²SCAN single point, 134 runs: from 10 s (112 atoms, 2 k-points) to 56 s (140 atoms, 6 k-points) on 16 vCPUs, summing to 54 min.", "Our DFT code, r²SCAN single point, 12 runs (84 atoms, 2 k-points): 32 to 64 s each on 4 vCPUs (Intel Xeon), summing to 9.0 min.", "Our DFT code, r²SCAN DFPT permittivity and Born charges with their ground state (28 atoms, 24 k-points, 32-point k-mesh for the field's response in a reduced basis): 6.6 min on 16 vCPUs (Intel Xeon).", "phono3py and FourPhonon, phonon Boltzmann transport with three-phonon scattering and randomly sampled four-phonon processes, after a fit of force constants to given forces (28 atoms, 175 three-phonon q-points): 19 min on 32 vCPUs (Intel Xeon).", "Together these used 27 vCPU-hours."]}}